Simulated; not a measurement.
{"formula": "Mg6RhIn2", "space_group": "P-62m", "property": "electric field gradients and quadrupole couplings", "method": {"name": "r²SCAN", "program": "dft", "known_error": "In our tests on 74 crystals, 83 quadrupole couplings of various elements lay typically 10% from the measured ones, and within 25% four times in five, though small ones can be far off."}, "notes": ["The gradients are for atoms at rest. Vzz is the tensor's principal value of largest size. A coupling is the size of eQVzz/h, for the isotope's tabulated quadrupole moment Q (Stone, IAEA, INDC(NDS)-0833, 2021). A site's number counts its element's sites in the structure's order.", "Spin–orbit coupling is left out, which can move the gradients at and beside In. In our tests it moved some heavy elements' by next to nothing, and Bi's in Bi₂Se₃ by over half."], "caution": "Some of these results are doubtful; see the notes after them.", "values": {"sites": {"Mg1": {"Vzz_1e21_V_per_m2": -0.62, "asymmetry": 0.59, "isotope": "25Mg", "quadrupole_coupling_size_MHz": 2.97, "highest_NQR_line_MHz": 0.842}, "Mg2": {"Vzz_1e21_V_per_m2": 0.76, "asymmetry": 0.2, "isotope": "25Mg", "quadrupole_coupling_size_MHz": 3.66, "highest_NQR_line_MHz": 1.09}, "Rh": {"Vzz_1e21_V_per_m2": 1.18, "asymmetry": 0.0}, "In": {"Vzz_1e21_V_per_m2": 11.0, "asymmetry": 0.0, "Vzz_axis": "along c (towards a neighbouring In)", "isotope": "115In", "quadrupole_coupling_size_MHz": 205, "highest_NQR_line_MHz": 34.1}}}, "structure": {"cell": {"a": 8.137, "c": 3.243}, "sites": [["Mg", "3f", 0.3572, 0, 0], ["Mg", "3g", 0.7416, 0, 0.5], ["Rh", "1a", 0, 0, 0], ["In", "2d", "1/3", "2/3", 0.5]], "relaxed_in": "r²SCAN", "starting_structure": "a calculated one from the Alexandria database"}, "ground_state": {"method": "r²SCAN", "program": "dft", "energy_above_hull_meV_per_atom": 3, "magnetic_order": "none"}, "notes_on_the_results": {"notes": ["By Löwdin's projections, In's p orbital along the axis of Vzz holds 0.83 electrons, and the two across it 1.25 each on average. These counts move charge from anions to cations, so they compare only between sites with like neighbours, and to about 0.03 electron. In our tests such counts followed large changes of a gradient, but not always those of about 10%.", "At Mg1, Mg2 and Rh, a coarser mesh of k-points may change the gradient by up to a quarter, or by 0.04 × 10²¹ V/m² where it is small."]}, "run_times": {"this_property": ["r²SCAN single point with electric field gradients (9 atoms, 2,500 k-points): 15 s on 16 vCPUs (AMD EPYC).", "r²SCAN single point with electric field gradients (9 atoms, 1,280 k-points): 24 s on 4 vCPUs (AMD EPYC).", "r²SCAN single point (9 atoms, 540 k-points): 23 s on 4 vCPUs (AMD EPYC).", "Together these used 7.1 vCPU-minutes."]}}